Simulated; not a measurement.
{"material": "amorphous Al₂SiO₅", "defect": "Zn in place of Al", "method": "These results are calculated by density functional theory, in the hybrid HSE06 unless a key names another functional. The film is modelled by 6 periodic cells, with no surface, which were chosen from 8 for a low energy, a wide gap and few dangling bonds. First the learned potential PET-MAD-S 1.6 quenched them from the melt at about 70 K/ps, with springs to keep hot anions from pairing. r²SCAN then aged each by keeping whichever of over 100 local disturbances lowered it, and r²SCAN+rVV10 relaxed it to zero stress. Plain r²SCAN then relaxed its atoms once more. Each site is a random Al atom of a cell. The film only relaxes about the defect, and isn't melted or annealed with it, so an impurity that was there during growth may be bonded otherwise. Our plane-wave PAW DFT code relaxed each charge at fixed volume and spin, first in r²SCAN (500 eV) from distorted starts and from the neighbouring charges' structures, and then in HSE06 (450 eV) from the best of those, at the k-point (¼, ¼, ¼), with Γ too for the band edges. Spin–orbit coupling and zero-point motion are left out. Charged cells have Kumagai and Oba's correction, and vertical levels that of Gake et al., both in our own code, with the film's dielectric constants from perturbation theory in r²SCAN, at Γ in one to three of its cells.", "known_error": "In our tests, mostly on vacancies, H and main-group guests in oxides and nitrides, a site's thermodynamic level in HSE06 moved by 0.05 eV in VASP at the same structures (root mean square), by 0.2 in a cell four times as large, and by 0.2 with 60% more starts, which moved a mean of six sites by 0.1. Most hardly moved, and a few by 1 eV or more. Those starts moved HSE06's vertical levels by 0.4 eV, and formation energies in both HSE06 and r²SCAN by 0.2, apart from two sites in Si₃N₄. Where we compared them, HSE06's gaps of such cells lay from about 1.5 eV under measured ones (SiO₂ and AlN) to about 1 over (Nb₂O₅), so whether a level near an edge is in a real film's gap isn't settled.", "check_against_measurements": "In HSE06, eleven vertical levels in amorphous oxides were 0.9 eV from measured absorption, photoemission and detrapping energies (root mean square), which misses our bar of 0.6, though an absorption also has the attraction that these leave out. The error in a change was 1.2 eV, against 2.1 for predicting none. HSE06's thermodynamic levels in two silicate glasses failed against redox potentials in melts: under 80% of pairs were in order, and changes were worse than predicting none. A melt compensates each charge and these cells don't, and the errors follow the defect's charge, by about 1 eV for each unit.", "warnings": ["Some of these results are doubtful; see the notes after them."], "definitions": "A level is the Fermi level at which two relaxed charges are equal in energy, whatever barrier lies between them. A vertical level keeps the atoms of its first charge, and has no attraction between electron and hole. Each method's edges are its own highest filled and lowest empty levels of the same cell with nothing added. They can be tail states, and they and the film's own traps can lie on the miscoordinated atoms that a fast quench leaves. U is the level at which a charge gains an electron less that at which it loses one. It is given only at sites where every carrier is on or beside the defect, and the spin on the Zn changes in both steps with no bond between anions made or broken, so its mean needn't be the difference of the mean levels. A carrier counts as spread if under about half of it lies in a sphere of 15 atoms' volume. So small a cell can't hold a shallow, hydrogen-like state. A state with no unpaired electron is spin-restricted. Each method has its own state of each charge, which is the lowest that it found, except that one with a spread carrier has to be 0.7 eV lower to count, and one with a carrier trapped elsewhere 0.5 eV. Charges that weren't tried can be lower, as the film itself can trap further carriers. A bond is any contact within 0.45 Å of the covalent radii's sum that no third atom bridges at over 80°. Formation energies have the Fermi level at the method's own valence edge, and exchange atoms with hcp Zn and fcc Al. They leave out what the glass itself gained, where undoing the defect shows a gain. If the Zn held all the change, its formal valence would be the charge plus 3. An atom's spin or share is that in its Voronoi cell.", "charges_tried": ["0", "−1"], "site": "4 of 6", "place_angstrom": [8.68, 5.69, 7.91], "bonds_of_the_Al_that_was_there_in_r2scan": "O at 1.73, O at 1.83, O at 1.84, O at 1.95, O at 2.10 Å", "the_host_cells_atoms_by_number_of_bonds_in_r2scan": {"Al": {"4": 18, "5": 10}, "O": {"2": 32, "3": 38}, "Si": {"4": 14}}, "structure_before_relaxing_made_from_the_r2scan_host": {"lattice_angstrom": [[10.926, -0.213, -0.21], [-0.213, 11.129, -0.059], [-0.21, -0.06, 11.373]], "positions_angstrom": {"Al1": [10.0, 1.47, 10.23], "Al2": [3.69, 10.87, 7.32], "Al3": [9.95, 1.62, 2.02], "Al4": [9.82, 5.96, 1.42], "Al5": [5.88, 5.99, 9.34], "Al6": [1.77, 3.12, 2.97], "Al7": [2.98, 7.51, 5.76], "Al8": [1.18, 3.18, 8.48], "Al9": [6.6, 6.09, 1.2], "Al10": [0.77, 9.32, 4.86], "Al11": [3.62, 2.87, 5.67], "Al12": [2.98, 0.71, 4.6], "Al13": [1.22, 1.07, 0.78], "Al14": [10.4, 7.32, 9.22], "Al15": [5.35, 3.77, 0.96], "Al16": [4.93, 5.33, 3.99], "Al17": [-0.33, 4.64, 10.4], "Al18": [6.81, 1.08, 1.18], "Al19": [7.74, 8.17, 2.34], "Al20": [1.74, 6.27, 3.67], "Al21": [2.37, 0.58, 9.77], "Al22": [8.44, 3.48, 0.31], "Al23": [7.26, 8.4, 8.08], "Al24": [7.61, 3.24, 8.7], "Al25": [5.52, 8.25, 11.41], "Al26": [3.51, 3.66, 9.93], "Al27": [5.66, 2.2, 3.63], "O28": [5.34, 9.38, 4.23], "O29": [8.39, 2.62, 10.13], "O30": [2.82, 9.08, 6.75], "O31": [9.15, 1.38, 6.06], "O32": [2.52, 2.31, 9.28], "O33": [1.54, 7.72, 4.74], "O34": [0.38, 2.98, 6.96], "O35": [2.25, 2.08, 1.72], "O36": [2.45, 2.41, 4.42], "O37": [8.39, 6.2, 6.28], "O38": [10.24, 5.56, 8.85], "O39": [7.21, 1.9, 4.26], "O40": [5.42, 5.12, 2.27], "O41": [2.62, 6.77, 0.73], "O42": [5.22, 10.34, 6.67], "O43": [9.47, 3.7, 5.05], "O44": [3.12, 6.6, 7.2], "O45": [8.81, 3.63, 7.47], "O46": [6.91, 8.36, 6.22], "O47": [1.99, 10.75, 8.23], "O48": [2.98, 0.13, 0.08], "O49": [5.92, 7.44, 8.49], "O50": [1.88, 10.49, 4.3], "O51": [1.28, 4.69, 0.01], "O52": [6.09, 6.08, 5.01], "O53": [2.08, 4.69, 8.91], "O54": [3.59, 1.15, 6.25], "O55": [0.25, 9.55, 6.5], "O56": [8.29, 6.78, 1.36], "O57": [5.67, 6.51, 10.99], "O58": [0.54, 6.9, 2.2], "O59": [9.47, 4.91, 2.76], "O60": [1.68, 9.13, 0.89], "O61": [0.85, 8.37, 8.78], "O62": [3.99, 8.98, 11.11], "O63": [0.04, 0.26, 2.01], "O64": [6.2, 10.88, 2.12], "O65": [6.89, 9.19, 10.92], "O66": [9.0, 0.02, 10.45], "O67": [-0.01, 2.99, 3.23], "O68": [3.73, 9.89, 2.17], "O69": [4.34, 0.44, 9.05], "O70": [3.47, 6.31, 4.38], "O71": [5.65, 2.29, 1.85], "O72": [9.34, 0.54, 3.49], "O73": [4.63, 0.71, 3.82], "O74": [8.29, 2.04, 1.42], "O75": [6.45, 0.58, 10.73], "O76": [9.64, 4.75, 0.12], "O77": [10.66, 2.08, 0.48], "O78": [7.29, 4.99, 8.88], "O79": [7.94, 7.64, 3.97], "O80": [6.95, 4.37, 0.49], "O81": [-0.22, 7.35, 11.19], "O82": [8.76, 7.52, 8.55], "O83": [-0.18, 3.1, 9.56], "O84": [0.68, 0.74, 10.4], "O85": [4.88, 2.62, 10.56], "O86": [8.56, 9.61, 1.85], "O87": [3.31, 4.0, 6.83], "O88": [7.45, 10.6, 5.13], "O89": [3.81, 4.4, 0.23], "O90": [4.84, 3.52, 4.49], "O91": [6.32, 2.11, 8.43], "O92": [10.36, 9.16, 3.6], "O93": [4.47, 4.92, 8.95], "O94": [2.35, 4.79, 2.47], "O95": [0.8, 5.05, 4.48], "O96": [7.27, 10.08, 8.53], "O97": [6.11, 7.85, 1.74], "Si98": [10.36, 4.15, 3.81], "Si99": [7.41, 10.44, 10.08], "Si100": [6.18, 9.73, 5.6], "Si101": [4.96, 10.42, 3.03], "Si102": [5.49, 1.43, 9.61], "Si103": [7.39, 6.96, 5.29], "Si104": [1.37, 9.35, 7.61], "Si105": [8.31, 0.87, 4.78], "Si106": [9.75, 2.86, 6.38], "Si107": [3.23, 5.19, 7.86], "Si108": [9.76, 10.24, 2.66], "Si109": [2.5, 5.15, 0.87], "Si110": [3.16, 9.81, 0.66], "Si111": [1.21, 7.61, 0.85], "Zn112": [8.68, 5.69, 7.91]}}, "gap_in_hse06_ev": 5.76, "gap_in_r2scan_ev": 4.61, "levels": [{"charges": "0/−1", "above_valence_edge_in_hse06_ev": 1.06, "below_conduction_edge_in_hse06_ev": 4.7, "above_valence_edge_in_r2scan_ev": 0.4, "notes_on_hse06": ["Here the spin changes on the atoms beside the Zn, and hardly on the Zn itself."]}], "vertical_levels": [{"from_charge": "0", "to_charge": "−1", "above_valence_edge_in_hse06_ev": 2.6, "below_conduction_edge_in_hse06_ev": 3.16}, {"from_charge": "−1", "to_charge": "0", "above_valence_edge_in_hse06_ev": 0.07, "below_conduction_edge_in_hse06_ev": 5.69}], "states_in_hse06": [{"charge": "0", "unpaired_electrons": 1, "carriers": "on or beside the defect", "lowest_of_the_charges_tried_at_fermi_levels": "below 1.06 eV", "formation_energy_in_r2scan_ev": 5.96, "bonds_of_the_added_Zn": "O at 1.95, O at 1.96, O at 2.02, O at 2.13, O at 2.29 Å", "atoms_with_most_spin": [{"atom": "O37", "spin": 0.85, "from_the_added_atom_angstrom": 2.0, "bonds": "Si at 1.69, Zn at 2.02 Å"}], "other_minima": [{"uncorrected_energy_over_this_in_hse06_ev": -0.1, "unpaired_electrons": 1, "carriers": "some trapped elsewhere in the film"}], "unpaired_electrons_tried_in_either_method": [1], "starts": {"HSE06": 3, "r²SCAN": 8}, "largest_force_ev_per_angstrom": 0.017, "relaxed_positions_of_atoms_that_moved_over_0.15_angstrom": {"Al19": [7.73, 8.23, 2.18], "O31": [9.31, 1.32, 5.88], "O37": [8.47, 6.32, 6.05], "O38": [10.36, 5.57, 8.94], "O45": [8.77, 3.37, 7.46], "O78": [7.19, 4.83, 8.92], "O79": [7.87, 7.86, 3.87], "O82": [8.87, 7.67, 8.45], "O86": [8.68, 9.59, 1.7], "Si103": [7.32, 7.15, 5.14]}}, {"charge": "−1", "unpaired_electrons": 0, "lowest_of_the_charges_tried_at_fermi_levels": "above 1.06 eV", "formation_energy_in_r2scan_ev": 6.36, "correction_included_in_hse06_ev": 0.26, "bonds_of_the_added_Zn": "O at 1.85, O at 1.98, O at 2.02, O at 2.22 Å", "unpaired_electrons_tried_in_either_method": [0], "starts": {"HSE06": 1, "r²SCAN": 6}, "largest_force_ev_per_angstrom": 0.026, "relaxed_positions_of_atoms_that_moved_over_0.15_angstrom": {"O31": [9.34, 1.2, 5.87], "O34": [0.44, 2.82, 7.02], "O37": [8.54, 6.34, 6.05], "O45": [8.79, 3.23, 7.46], "O72": [9.29, 0.47, 3.37], "O79": [7.85, 7.84, 3.91], "O82": [8.84, 7.79, 8.61], "O86": [8.66, 9.54, 1.71], "Si106": [9.81, 2.67, 6.38]}}], "notes_on_the_results": {"warnings": ["HSE06 often shares a hole between two O in silica, as at five of our six sites of Al there, where spin resonance finds it on one."]}}